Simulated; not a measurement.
{"formula": "TiTe2", "space_group": "P-3m1", "property": "relaxed structure and ground state", "method": {"name": "OFR2", "program": "VASP 6.6.1", "in_general": "The crystal is relaxed with density functional theory in VASP, a plane-wave PAW code, using OFR2, a meta-GGA functional that takes the density's Laplacian in place of the orbitals' kinetic energy, with spin. DFT starts from a learned potential's guess (PET-MAD or PET-OMat) where that lies near the starting structure, and from the starting structure too where the guess goes far. A few collinear magnetic orders are tried wherever a moment survives, and the relaxation keeps the starting symmetry unless such an order lowers it. All this is at 0 K, for perfectly ordered crystals, without zero-point energy, spin–orbit coupling, a Hubbard U or long-range dispersion forces. VASP gives the energies, forces and stresses, and our own optimiser moves the atoms and the cell, with the stress corrected for the finite cutoff. In our tests 14 of 17 magnets with up to four atoms gave a result, for 4 to 38 core-hours each, and most larger ones hadn't after three hours on 16 CPUs. Its stress missed its energy's slope by enough to move the volumes of elemental H, Mn and Fe by 4 to 5%, and its forces on Zr were noisy by up to 0.08 eV/Å. Two elements that it doesn't take here converged in it to energies that seem too low by over 0.1 eV per atom, and a compound could do the same.", "caveats": ["In our tests this functional took one or more elements, which it isn't run on, to energies that seem too low by over 0.1 eV per atom. A compound could do the same."]}, "structure": {"cell": {"a": 3.759, "c": 6.574}, "sites": [["Ti", "1a", 0, 0, 0], ["Te", "2d", "1/3", "2/3", 0.258]], "relaxed_in": "OFR2", "starting_structure": "a measured one from the Crystallography Open Database", "before_relaxation": {"space_group": "P-3m1", "cell": {"a": 3.777, "c": 6.498}, "sites": [["Ti", "1a", 0, 0, 0], ["Te", "2d", "1/3", "2/3", 0.2628]]}}, "values": {"volume_Å3_per_atom": 26.81, "density_g_per_cm3": 6.26, "formation_energy_eV_per_atom": -0.785, "band_gap_eV": 0.0, "magnetic_order": "none"}, "measured": ["Measured at an unlisted temperature: a = 3.777 Å and c = 6.498 Å (Arnaud and Chevreton, Journal of Solid State Chemistry, 1981; COD 1008063). The relaxed volume is 0.2% larger. In the measured cell, the relaxed fractional coordinates put every atom within 0.04 Å of its measured place."], "notes_on_the_results": {"notes": ["Relaxed TiTe₂: space group P-3m1, 3 atoms in the primitive cell, 26.81 Å³ per atom, 6.26 g/cm³", "Neighbours: Ti has 6 Te at 2.75 Å [TiTe₆ octahedron, angles 86 to 94°]. Te has 3 Ti at 2.75 Å. The shortest Ti–Ti distance is 3.76 Å.", "The strongest bonds, judged by their lengths, form layers, and the shortest contact between those is Te–Te at 3.85 Å.", "Formation energy: −0.785 eV per atom, from hcp Ti (space group P6_3/mmc) and trigonal Te (space group P3_121).", "Magnetism: no moments. No lower state came from starting with parallel spins.", "Band gap (OFR2): none, so it is a metal. The density of states at the Fermi level, averaged over about 0.1 eV, is 0.46 per eV per atom."]}, "run_times": {"this_calculation": ["VASP, OFR2 single point, 3 runs (3 atoms, light settings): from 52 s (375 k-points) to 97 s (375 k-points, spin-polarised) on 4 vCPUs (AMD EPYC), summing to 3.5 min.", "The learned potential PET-OMat, finite-difference Hessian to precondition DFT's relaxation, 2 runs (3 atoms): 12 to 13 s each on 4 vCPUs (AMD EPYC).", "VASP, OFR2 relaxation (3 atoms, 288 k-points, 6 steps): 9.6 min on 4 vCPUs (AMD EPYC).", "VASP, OFR2 relaxation (3 atoms, 1,536 k-points, 3 steps): 3.6 min on 16 vCPUs (AMD EPYC).", "VASP, OFR2 single point with band energies (3 atoms, 648 k-points, bands at 161 k-points): 2.3 min on 4 vCPUs (AMD EPYC).", "Together these used 2.0 vCPU-hours."]}}